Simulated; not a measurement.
{"formula": "CoV2S6", "space_group": "C2/m", "property": "phonon spectrum", "method": {"name": "harmonic phonons by finite displacements in r²SCAN+rVV10", "program": "The DFT code for the forces and phonopy 4.13 for the interpolation, with our own scripts for the force constants and sums", "known_error": "In our tests on crystals that r²SCAN makes magnetic metals, the highest optical frequency at Γ, without any longitudinal shift, was typically 4% from the measured one and at worst 19% (12 crystals), but it gave a stable ferromagnet (hcp Co) a large imaginary mode in two programs."}, "notes": ["The force constants are from frozen waves at 12 distinct wavevectors, on a superlattice that is at least 14 Å across. The softest waves were calculated again with more k-points.", "The electrons are smeared by 0.15 eV, which weakens any anomaly that comes from the Fermi surface.", "The sums over the modes are given whether or not the crystal survives to each temperature, and leave out anharmonicity, thermal expansion, the electrons' part and the spins' part.", "The k-points can move a metal's low modes far: in our tests a denser mesh raised one by half in one metal, and made a large imaginary one real in another.", "The spectrum is that of this magnetic state, and weak moments that the real metal lacks could hide an instability.", "An instability that the Fermi surface causes between the calculated wavevectors could be missed, as could a weak one to a uniform strain.", "The Debye temperature is that of a Debye spectrum with the same mean frequency, and can lie far from the usual one, which rests on the sound waves.", "The dispersion's lines are in the reciprocal axes of the conventional cell, and run from Γ up to the wave that doubles the primitive cell. A point with * is interpolated, which is least sure for the lowest branches, and can make a real mode imaginary.", "Wavevectors q are in the reciprocal axes of the conventional cell.", "The remaining notes are on the crystal's structure and ground state.", "Without a U, r²SCAN+rVV10 can turn an insulating sulfide or selenide with moments into a metal, as r²SCAN did GaV₄S₈ in our tests, though most such metals had no gap in HSE06 either.", "r²SCAN+rVV10 can give a metal moments that are too large, or that the real one lacks, and can choose the wrong order."], "caution": "The crystal's structure or ground state is in some doubt; see the notes after the results.", "structure": {"cell": {"a": 11.784, "b": 3.083, "c": 9.565, "beta": 117.33}, "sites": [["Co", "2a", 0, 0, 0], ["V", "4i", 0.3231, 0, 0.7098], ["S", "4i", 0.0073, 0, 0.2326], ["S", "4i", 0.2077, 0, 0.1244], ["S", "4i", 0.3344, 0, 0.4588]], "relaxed_in": "r²SCAN+rVV10", "starting_structure": "a calculated one from the Alexandria database"}, "values": {"has_imaginary_modes": false, "highest_frequency_cm-1": 444, "optical_frequencies_at_gamma_cm-1": [108, 130, 130, 154, 185, 185, 200, 201, 229, 235, 238, 261, 290, 301, 336, 336, 341, 349, 364, 370, 391, 405, 410, 439], "frequencies_at_zone_boundary_cm-1": {"q = (1, 0, 1/2)": [36, 38, 63, 104, 128, 132, 154, 183, 187, 188, 199, 235, 238, 240, 257, 291, 298, 335, 338, 341, 353, 362, 369, 384, 404, 407, 444], "q = (1, 0, 0)": [44, 63, 69, 90, 125, 128, 165, 174, 180, 199, 214, 218, 219, 242, 273, 293, 309, 325, 331, 347, 359, 365, 368, 382, 404, 415, 442], "q = (0, 0, 1/2)": [45, 46, 59, 81, 126, 127, 161, 181, 186, 200, 208, 215, 218, 241, 274, 293, 308, 325, 330, 344, 360, 368, 368, 389, 405, 416, 437], "q = (1/2, 1/2, 0)": [80, 116, 135, 171, 176, 213, 224, 236, 240, 262, 270, 271, 275, 280, 300, 310, 314, 325, 336, 342, 342, 349, 372, 375, 388, 390, 401], "q = (1/2, 1/2, 1/2)": [80, 114, 135, 170, 178, 215, 221, 237, 243, 265, 265, 269, 276, 280, 301, 311, 314, 324, 339, 341, 343, 347, 371, 375, 388, 391, 400]}, "dispersion_cm-1": {"(ζ, 0, 0)": {"ζ = 0": [0, 0, 0, 108, 130, 130, 154, 185, 185, 200, 201, 229, 235, 238, 261, 290, 301, 336, 336, 341, 349, 364, 370, 391, 405, 410, 439], "ζ = 1/2*": [23, 41, 69, 90, 100, 159, 162, 178, 181, 190, 205, 227, 229, 241, 265, 299, 299, 328, 337, 342, 358, 361, 370, 386, 405, 412, 441], "ζ = 1": [44, 63, 69, 90, 125, 128, 165, 174, 180, 199, 214, 218, 219, 242, 273, 293, 309, 325, 331, 347, 359, 365, 368, 382, 404, 415, 442]}, "(0, ζ, 0)": {"ζ = 0": [0, 0, 0, 108, 130, 130, 154, 185, 185, 200, 201, 229, 235, 238, 261, 290, 301, 336, 336, 341, 349, 364, 370, 391, 405, 410, 439], "ζ = 1/2*": [80, 115, 135, 172, 176, 215, 221, 236, 240, 265, 269, 273, 276, 280, 295, 313, 317, 321, 337, 341, 344, 347, 371, 375, 388, 391, 400], "ζ = 1": [44, 63, 69, 90, 125, 128, 165, 174, 180, 199, 214, 218, 219, 242, 273, 293, 309, 325, 331, 347, 359, 365, 368, 382, 404, 415, 442]}, "(0, 0, ζ)": {"ζ = 0": [0, 0, 0, 108, 130, 130, 154, 185, 185, 200, 201, 229, 235, 238, 261, 290, 301, 336, 336, 341, 349, 364, 370, 391, 405, 410, 439], "ζ = 1/4*": [22, 28, 66, 90, 96, 158, 162, 178, 185, 191, 205, 225, 226, 240, 266, 299, 300, 326, 337, 342, 358, 362, 371, 390, 405, 413, 438], "ζ = 1/2": [45, 46, 59, 81, 126, 127, 161, 181, 186, 200, 208, 215, 218, 241, 274, 293, 308, 325, 330, 344, 360, 368, 368, 389, 405, 416, 437]}}, "density_of_states": {"bin_width_cm-1": 25, "percent_of_modes": [0, 1, 3, 4, 5, 3, 4, 6, 7, 8, 8, 8, 8, 11, 9, 9, 4, 1]}, "mean_frequency_cm-1": 264, "mean_frequency_by_element_cm-1": {"Co": 206, "V": 271, "S": 271}, "debye_temperature_of_the_mean_frequency_K": 506, "widest_gap_cm-1": 0, "zero_point_energy_meV_per_atom": 49.0, "vibrational_free_energy_meV_per_atom": {"50 K": 49, "100 K": 47, "200 K": 36, "298 K": 16, "600 K": -84, "1000 K": -276}, "vibrational_entropy_J_per_K_mol_atoms": {"50 K": 1.4, "100 K": 5.5, "200 K": 15.3, "298 K": 23.3, "600 K": 39.4, "1000 K": 51.9}, "isochoric_heat_capacity_J_per_K_mol_atoms": {"50 K": 3.0, "100 K": 9.6, "200 K": 18.3, "298 K": 21.5, "600 K": 24.0, "1000 K": 24.6}, "isochoric_specific_heat_at_298_K_J_per_g_K": 0.549, "mean_on_site_force_constant_N_per_m": {"Co": 203, "V": 253, "S": 154}, "rms_displacement_along_one_axis_at_298_K_Å": {"Co": 0.1, "V": 0.08, "S": 0.09}, "rms_displacement_along_one_axis_at_0_K_Å": {"Co": 0.046, "V": 0.04, "S": 0.049}, "rms_displacement_by_axis_at_298_K_Å": {"Co": {"a": 0.099, "b": 0.122, "c": 0.084}, "V": {"a": 0.094, "b": 0.075, "c": 0.076}, "S": {"a": 0.098, "b": 0.089, "c": 0.088}}}, "ground_state": {"method": "r²SCAN+rVV10", "program": "dft", "energy_above_hull_meV_per_atom": 144, "magnetic_order": "antiferromagnetic", "kind_of_order_is_decided_in_this_method": false}, "notes_on_the_results": {"notes": ["The zone's boundary is listed only where a wave doubles the cell. The softest mode there has 54% of its kinetic energy on S, 29% on V and 17% on Co, and moves the atoms mostly along b.", "The spectrum has no gap wider than 6 cm⁻¹.", "The forces are those of its calculated antiferromagnetic order at 0 K.", "The remaining notes are on the crystal's structure and ground state.", "The magnetic order is undecided, since the lowest states are too close to rank with confidence."]}, "run_times": {"this_property": ["r²SCAN+rVV10 single point, 157 runs (spin-polarised): from 33 s (18 atoms, 216 k-points) to 12 min (108 atoms, 36 k-points) on 16 vCPUs, summing to 8.3 h.", "phonopy, phonon spectrum and thermal properties from given force constants (9 atoms): 1 s on 4 vCPUs (Intel Xeon).", "phonopy, phonon density of states from given force constants (9 atoms): 2 s on 4 vCPUs (Intel Xeon).", "phonopy, phonon dispersion from given force constants (9 atoms): 1 s on 4 vCPUs (Intel Xeon).", "Together these used 132 vCPU-hours."]}}